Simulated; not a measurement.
{"formula": "Ag2CdGeS4", "space_group": "I-42m", "property": "dielectric response", "method": {"name": "r²SCAN perturbation theory, at 0 K", "program": "dft"}, "notes": ["In our tests on crystals that have gaps under 1.5 eV and no Pb or Bi, the electronic permittivity was up to 40% off.", "The indices and the reflectance, at normal incidence, hold well below the gap and above the vibrations, and the polarisability is by Clausius and Mossotti's relation. A single permittivity is a mean over directions, and the single index and the reflectance follow from the mean electronic permittivity. The principal indices are listed lowest first, and the birefringence is their spread.", "Tensors have x along a and y in the plane of a and b, and a Born tensor is that of the atom at its site's listed position, with a row for each direction of the field.", "The listed frequencies are harmonic, at Γ and transverse, with each degenerate set given once. Stability away from Γ wasn't calculated.", "The static permittivity is for a cell that keeps its shape, so it leaves out any part from a piezoelectric strain.", "The remaining notes are on the crystal's structure and ground state.", "r²SCAN puts Cu's and Ag's filled d levels too high, so such a compound's gap is typically 0.6 to 1.1 eV too narrow, and can close."], "caution": "Some of these results are doubtful; see the notes after them.", "values": {"static_permittivity": 9.61, "electronic_permittivity": 6.54, "ionic_permittivity": 3.07, "refractive_index": 2.56, "principal_refractive_indices": [2.536, 2.536, 2.602], "birefringence": 0.066, "reflectance_below_the_gap": 0.192, "electronic_polarisability_Å3_per_formula_unit": 28.5, "static_permittivity_tensor": [[10.1, 0, 0], [0, 10.1, 0], [0, 0, 8.7]], "electronic_permittivity_tensor": [[6.43, 0, 0], [0, 6.43, 0], [0, 0, 6.77]], "born_charges_e": [{"site": "Ag", "mean": 1.09, "tensor": [[1.05, -0.12, 0], [0.12, 1.05, 0], [0, 0, 1.18]]}, {"site": "Cd", "mean": 2.31, "tensor": [[2.67, 0, 0], [0, 2.67, 0], [0, 0, 1.6]]}, {"site": "Ge", "mean": 2.94, "tensor": [[2.97, 0, 0], [0, 2.97, 0], [0, 0, 2.89]]}, {"site": "S", "mean": -1.86, "tensor": [[-1.94, -0.73, 0.31], [-0.73, -1.94, 0.31], [0.33, 0.33, -1.71]]}], "infrared_active_frequencies_cm-1": [35, 60, 75, 136, 139, 215, 247, 271, 354, 372], "permittivity_that_each_adds": [0.06, 0.1, 0.02, 0.2, 0.86, 0.43, 0.41, 0.19, 0.57, 0.23], "other_optical_frequencies_cm-1": [49, 229, 271, 276, 349], "highest_polar_longitudinal_frequency_cm-1": 392}, "structure": {"cell": {"a": 5.607, "c": 11.712}, "sites": [["Ag", "4d", 0, 0.5, 0.25], ["Cd", "2a", 0, 0, 0], ["Ge", "2b", 0, 0, 0.5], ["S", "8i", 0.2248, 0.2248, 0.3848]], "relaxed_in": "r²SCAN", "starting_structure": "a calculated one from the Alexandria database"}, "ground_state": {"method": "r²SCAN", "program": "dft", "energy_above_hull_meV_per_atom": 15, "magnetic_order": "none"}, "notes_on_the_results": {"notes": ["The k-mesh may be coarse for the vibrations. It wasn't refined further, since a small error in their forces would change the static permittivity by under 4%.", "The least direct gap is only 0.96 eV in r²SCAN, whose gaps are usually too narrow, so the electronic permittivity and the figures that grow with it may be too large. In our tests r²SCAN's ε∞ was 7% above measurement in GaAs, but 29% in Cu₂O, whose band edge has d states.", "Of the 3.07 that the ions add to the mean permittivity, 0.86 comes from the vibration at 139 cm⁻¹ (kinetic energy 30% Cd, 28% Ge, 26% S and 16% Ag), 0.57 from that at 354 cm⁻¹ (71% S and 29% Ge) and 0.43 from that at 215 cm⁻¹ (75% S and 16% Ge). The lowest vibration that adds 0.1 or more is at 136 cm⁻¹ (50% Ag, 28% Ge and 21% S), and adds 0.20. The polar vibrations' mean frequency, weighted by what each adds and taken over inverse squares, is 164 cm⁻¹. That leaves out those under 60 cm⁻¹, which together add only 0.06.", "The lowest optical vibration's kinetic energy is 47% Ag, 38% Cd and 12% S, and the highest one's 67% S and 33% Ge.", "The remaining notes are on the crystal's structure and ground state.", "The crystal lies 15 meV per atom above another structure of this formula, one from the Materials Project in space group Pna2_1."], "on_the_method": {"known_error": "In our tests against measurements, in r²SCAN, electronic permittivities over 5, in transition metals' compounds, were typically 16% too high (12 crystals), and static ones under 20 in those compounds were 13% off (10, mostly measured at room temperature)."}}, "run_times": {"this_property": ["r²SCAN DFPT Γ-point phonons, permittivity and Born charges with their ground state (8 atoms, 147 k-points, further k-points of its own for the field's response): 37 s on 16 vCPUs (AMD EPYC)."]}}